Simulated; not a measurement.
{"formula": "Ag2(BF4)F2", "space_group": "Pmc2_1", "property": "band gap", "method": {"name": "HSE06, without phonons or spin–orbit coupling", "program": "dft", "known_error": "We have no test on such magnets, and in our tests on 44 magnetic insulators of 3d metals HSE06 missed the measured gap by 0.7 eV on average."}, "notes": ["The least direct gap is taken within one spin.", "HSE06's band edges were sought on its k-mesh, at points where the ground state's bands lie at or near their edges, and where its own levels pointed to a narrower gap. So a place that symmetry doesn't fix is usually taken from those bands, and is only rough.", "Coordinates of k are in the reciprocal axes of the conventional cell.", "The remaining notes are on the crystal's structure and ground state.", "Without a U, r²SCAN can turn an insulating oxide or halide with moments into a metal.", "r²SCAN can give a metal moments that are too large, or that the real one lacks, and can choose the wrong order."], "caution": "The crystal's structure or ground state is in some doubt; see the notes after the results.", "values": {"band_gap_eV": 0.07, "gap_type": "indirect", "valence_top_at": "near k = (0.49, 0.25, 0)", "conduction_bottom_at": "near k = (0.13, 0.25, 0)", "least_direct_gap_eV": 0.1, "least_direct_gap_at": "near k = (0.49, 0.27, 0)", "sizes_of_the_largest_moments_within_atomic_spheres_μB": {"Ag": 0.36, "F": 0.14}}, "structure": {"cell": {"a": 5.13, "b": 7.777, "c": 6.671}, "sites": [["Ag", "2a", 0, 0.129, 0], ["Ag", "2a", 0, 0.37, 0.4456], ["B", "2b", 0.5, 0.1906, 0.6124], ["F", "2a", 0, 0.1073, 0.3374], ["F", "2a", 0, 0.392, 0.1025], ["F", "2b", 0.5, 0.0162, 0.5738], ["F", "2b", 0.5, 0.2882, 0.436], ["F", "4c", 0.2755, 0.2374, 0.7239]], "relaxed_in": "r²SCAN", "starting_structure": "a calculated one from the Alexandria database"}, "ground_state": {"method": "r²SCAN", "program": "dft", "energy_above_hull_meV_per_atom": 38, "band_gap_eV": 0.0, "magnetic_order": "ferromagnetic", "kind_of_order_is_decided_in_this_method": false}, "notes_on_the_results": {"notes": ["Both edges belong to the minority spin.", "The remaining notes are on the crystal's structure and ground state.", "The crystal's relaxation began in space group P1 with 18 atoms in the primitive cell, and ended within 0.03 Å of the higher symmetry of space group Pmc2_1.", "The magnetic order is undecided, since the lowest states are too close to rank with confidence."]}, "run_times": {"this_property": ["HSE06 single point with band energies, 5 runs (18 atoms, 64 k-points, spin-polarised): from 10 min (bands at 6 k-points) to 25 min (bands at 15 k-points) on 32 vCPUs (AMD EPYC), summing to 83 min.", "PBEsol+U single point, 2 runs (18 atoms, 12 k-points, spin-polarised): 8 to 14 s each on 4 vCPUs.", "PBEsol+U search for the lowest filling of the orbitals (18 atoms, 12 k-points, spin-polarised, light settings): 2.9 min on 4 vCPUs (Intel Xeon 6975P-C).", "Together these used 45 vCPU-hours."]}}